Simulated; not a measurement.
{"material": "MgS₀.₈₁₂₅Se₀.₁₈₇₅/In₀.₂₅Al₀.₇₅As on GaAs(110)", "family": "junctions between semiconductors of different families", "design": {"substrate": "GaAs", "face": "110", "first": "MgS0.8125Se0.1875", "second": "In0.25Al0.75As"}, "junction": "MgS₀.₈₁₂₅Se₀.₁₈₇₅/In₀.₂₅Al₀.₇₅As on GaAs(110)", "substrate": "GaAs", "face": "110", "method": "VASP. Each layer is strained to the substrate's lattice and relaxed in r²SCAN+rVV10. Its band edges are HSE06's, plus the shift that spin–orbit coupling gives the valence edge in r²SCAN. A superlattice of the two, relaxed in r²SCAN, lines them up. An alloy's conduction edge is the centre of its lowest unfolded valley. Its valence edge comes from the centre of its cell's three top levels, split again by the standard three-band formula, with its parents' calculated splitting under this strain and the cell's own strength of spin–orbit coupling.", "check_against_measurements": {"summary": "Against 14 measured junctions between families, the barrier for holes missed by 0.38 eV on average and by up to 0.75. Ten have germanium or its tin alloy as one side, six of them from one laboratory, and all ten steps came out too large in size. Only two join a III–V to a II–VI, and both came out about 0.2 eV too small. The other two, with silicon and copper chloride, came out 0.6 eV too small, and silicon-rich layers were left out of these rules after that was seen. Ten were measured on (001), where the offset depends on the interface's make-up, and all were calculated on (110). Barriers for electrons missed by 0.34 on average, their changes were no better than predicting none, and the gaps weren't scored.", "properties": {"barrier for holes": {"bar": "missed, with values 0.38 eV off on average against a bar of 0.34, though its error in a change is 0.17 where predicting no change has 0.49", "least_change_taken_as_resolved": "0.65 eV"}}, "failed": {"barrier for electrons": "an error in a change of 0.34 eV, against a bar of 0.17 and 0.33 for predicting no change"}}, "limits": "The atoms are at rest and the interfaces abrupt. Each layer is taken as coherent and uniform, whether or not it could be grown so. This method's gaps are mostly too small, by up to about 0.3 eV in cubic III–V compounds, 0.5 in cubic II–VI ones and 0.9 in ZnO, so it can close a narrow gap that is really open. Real interfaces between families mix and dope each other, which is left out. Against the centre of the top levels in cells of 256 atoms, in r²SCAN without spin–orbit coupling, an alloy's valence edge was mostly within 0.04 eV, but up to 0.12 too low in alloys of very unlike anions, whose highest, partly localised level lay up to 0.18 above it. The small cell also mixes the valleys, so the conduction edge can lie 0.3 eV above the cell's lowest level, and is then uncertain by about 0.1.", "definition": "A barrier is the step in energy that a carrier meets in passing from the first layer into the second, as the mean of the superlattice's two interfaces. For electrons it is the second layer's conduction edge less the first's, and for holes the first layer's valence edge less the second's.", "barriers_eV": {"HSE06": {"electrons": -0.176, "holes": -2.268}, "HSE06 with spin–orbit coupling": {"electrons": -0.176, "holes": -2.277}}, "alignment_as_calculated": "of type I, with both carriers in the second layer, though its smaller barrier is near enough to zero for the method's error to change the type", "first_layer": {"material": "MgS0.8125Se0.1875", "cell": "one special quasirandom structure of 32 atoms", "unstrained_a_by_Vegards_law_A": 5.701, "mean_strain_in_plane_percent": -0.88, "strain_along_growth_axis_percent": 1.02, "mean_tensile_stress_in_plane_GPa": -0.7, "mean_bond_lengths_A": {"Mg–S": 2.446, "Mg–Se": 2.538}, "band_gap_eV": {"HSE06": 4.177, "HSE06 with spin–orbit coupling": 4.115}, "HSE06_valleys_above_conduction_edge_eV": {"Γ": [0.0], "X": [0.37, 0.37, 0.34], "Δ": [0.56, 0.56, 0.55], "L": [1.77, 1.77, 1.67, 1.67]}, "splitting_of_top_two_valence_bands_from_its_parents_under_this_strain_eV": 0.059, "small_cells_own_highest_level_above_the_valence_edge_eV": 0.139, "structure_before_relaxing": {"cell_A": [[7.992, 0.0, 0.0], [0.0, 11.302, 0.0], [0.0, 0.0, 8.105]], "symbols": ["Mg", "S", "Mg", "S", "Mg", "S", "Mg", "S", "Mg", "S", "Mg", "S", "Mg", "S", "Mg", "Se", "Mg", "S", "Mg", "S", "Mg", "S", "Mg", "Se", "Mg", "S", "Mg", "S", "Mg", "S", "Mg", "Se"], "positions_A": [[0.0, 0.0, 1.013], [0.0, 1.413, 3.039], [1.998, 2.826, 3.039], [1.998, 4.238, 1.013], [0.0, 0.0, 5.066], [0.0, 1.413, 7.092], [1.998, 2.826, 7.092], [1.998, 4.238, 5.066], [0.0, 5.651, 1.013], [0.0, 7.064, 3.039], [1.998, 8.476, 3.039], [1.998, 9.889, 1.013], [0.0, 5.651, 5.066], [0.0, 7.064, 7.092], [1.998, 8.476, 7.092], [1.998, 9.889, 5.066], [3.996, 0.0, 1.013], [3.996, 1.413, 3.039], [5.994, 2.826, 3.039], [5.994, 4.238, 1.013], [3.996, 0.0, 5.066], [3.996, 1.413, 7.092], [5.994, 2.826, 7.092], [5.994, 4.238, 5.066], [3.996, 5.651, 1.013], [3.996, 7.064, 3.039], [5.994, 8.476, 3.039], [5.994, 9.889, 1.013], [3.996, 5.651, 5.066], [3.996, 7.064, 7.092], [5.994, 8.476, 7.092], [5.994, 9.889, 5.066]]}, "structure_after_relaxing": {"cell_A": [[7.992, 0.0, 0.0], [0.0, 11.302, 0.0], [0.0, 0.0, 8.144]], "symbols": ["Mg", "S", "Mg", "S", "Mg", "S", "Mg", "S", "Mg", "S", "Mg", "S", "Mg", "S", "Mg", "Se", "Mg", "S", "Mg", "S", "Mg", "S", "Mg", "Se", "Mg", "S", "Mg", "S", "Mg", "S", "Mg", "Se"], "positions_A": [[0.004, -0.025, 1.017], [0.015, 1.417, 3.011], [1.998, 2.852, 3.05], [1.998, 4.222, 1.018], [0.002, 0.136, 5.09], [0.015, 1.418, 7.168], [1.998, 2.854, 7.13], [1.997, 4.234, 5.09], [-0.0, 5.622, 1.018], [0.006, 7.036, 3.02], [1.998, 8.446, 2.994], [1.999, 9.871, 1.018], [0.057, 5.727, 5.09], [0.005, 7.035, 7.161], [1.998, 8.443, 7.187], [1.998, 9.88, 5.091], [3.993, -0.025, 1.017], [3.981, 1.417, 3.012], [5.994, 2.795, 2.995], [5.993, 4.223, 1.019], [3.995, 0.136, 5.09], [3.981, 1.418, 7.168], [5.994, 2.796, 7.188], [5.993, 4.231, 5.091], [3.995, 5.622, 1.018], [3.99, 7.036, 3.02], [5.994, 8.443, 2.997], [5.994, 9.875, 1.018], [3.938, 5.727, 5.09], [3.991, 7.035, 7.16], [5.994, 8.444, 7.184], [5.994, 9.885, 5.09]]}}, "second_layer": {"material": "In0.25Al0.75As", "cell": "one special quasirandom structure of 32 atoms", "unstrained_a_by_Vegards_law_A": 5.771, "mean_strain_in_plane_percent": -2.08, "strain_along_growth_axis_percent": 1.29, "mean_tensile_stress_in_plane_GPa": -3.0, "mean_bond_lengths_A": {"Al–As": 2.441, "In–As": 2.587}, "band_gap_eV": {"HSE06": 1.733, "HSE06 with spin–orbit coupling": 1.662}, "HSE06_valleys_above_conduction_edge_eV": {"X": [0.22, 0.19, 0.0], "Δ": [0.33, 0.33, 0.12], "Γ": [0.46], "L": [0.85, 0.87, 0.53, 0.55]}, "splitting_of_top_two_valence_bands_from_its_parents_under_this_strain_eV": 0.135, "small_cells_own_highest_level_above_the_valence_edge_eV": 0.028, "structure_before_relaxing": {"cell_A": [[7.992, 0.0, 0.0], [0.0, 11.302, 0.0], [0.0, 0.0, 8.265]], "symbols": ["In", "As", "In", "As", "Al", "As", "Al", "As", "Al", "As", "In", "As", "Al", "As", "Al", "As", "Al", "As", "In", "As", "Al", "As", "Al", "As", "Al", "As", "Al", "As", "Al", "As", "Al", "As"], "positions_A": [[0.0, 0.0, 1.033], [0.0, 1.413, 3.099], [1.998, 2.826, 3.099], [1.998, 4.238, 1.033], [0.0, 0.0, 5.166], [0.0, 1.413, 7.232], [1.998, 2.826, 7.232], [1.998, 4.238, 5.166], [0.0, 5.651, 1.033], [0.0, 7.064, 3.099], [1.998, 8.476, 3.099], [1.998, 9.889, 1.033], [0.0, 5.651, 5.166], [0.0, 7.064, 7.232], [1.998, 8.476, 7.232], [1.998, 9.889, 5.166], [3.996, 0.0, 1.033], [3.996, 1.413, 3.099], [5.994, 2.826, 3.099], [5.994, 4.238, 1.033], [3.996, 0.0, 5.166], [3.996, 1.413, 7.232], [5.994, 2.826, 7.232], [5.994, 4.238, 5.166], [3.996, 5.651, 1.033], [3.996, 7.064, 3.099], [5.994, 8.476, 3.099], [5.994, 9.889, 1.033], [3.996, 5.651, 5.166], [3.996, 7.064, 7.232], [5.994, 8.476, 7.232], [5.994, 9.889, 5.166]]}, "structure_after_relaxing": {"cell_A": [[7.992, 0.0, 0.0], [0.0, 11.302, 0.0], [0.0, 0.0, 8.267]], "symbols": ["In", "As", "In", "As", "Al", "As", "Al", "As", "Al", "As", "In", "As", "Al", "As", "Al", "As", "Al", "As", "In", "As", "Al", "As", "Al", "As", "Al", "As", "Al", "As", "Al", "As", "Al", "As"], "positions_A": [[-0.024, 0.003, 0.978], [0.001, 1.309, 3.201], [2.023, 2.878, 3.113], [1.998, 4.308, 0.933], [-0.021, -0.016, 5.217], [-0.008, 1.508, 7.125], [2.019, 2.863, 7.218], [2.008, 4.334, 5.267], [-0.012, 5.69, 0.99], [-0.092, 6.961, 3.101], [2.01, 8.478, 3.123], [2.091, 9.852, 0.925], [-0.013, 5.695, 5.21], [-0.001, 7.093, 7.234], [2.011, 8.466, 7.219], [1.998, 9.936, 5.285], [4.019, -0.012, 0.987], [3.996, 1.219, 3.096], [5.97, 2.878, 3.115], [5.994, 4.287, 0.924], [4.016, -0.012, 5.21], [4.01, 1.417, 7.232], [5.976, 2.861, 7.219], [5.983, 4.313, 5.279], [4.008, 5.687, 0.986], [4.089, 6.939, 3.104], [5.981, 8.455, 3.118], [5.898, 9.76, 1.029], [4.007, 5.696, 5.205], [3.996, 7.07, 7.22], [5.981, 8.47, 7.222], [5.992, 9.844, 5.18]]}}, "superlattice_before_relaxing": {"cell_A": [[7.992, 0.0, 0.0], [0.0, 11.302, 0.0], [0.0, 0.0, 32.822]], "symbols": ["Mg", "S", "Mg", "S", "Mg", "S", "Mg", "S", "Mg", "S", "Mg", "S", "Mg", "S", "Mg", "Se", "Mg", "S", "Mg", "S", "Mg", "S", "Mg", "Se", "Mg", "S", "Mg", "S", "Mg", "S", "Mg", "Se", "Mg", "S", "Mg", "S", "Mg", "S", "Mg", "S", "Mg", "S", "Mg", "S", "Mg", "S", "Mg", "Se", "Mg", "S", "Mg", "S", "Mg", "S", "Mg", "Se", "Mg", "S", "Mg", "S", "Mg", "S", "Mg", "Se", "In", "As", "In", "As", "Al", "As", "Al", "As", "Al", "As", "In", "As", "Al", "As", "Al", "As", "Al", "As", "In", "As", "Al", "As", "Al", "As", "Al", "As", "Al", "As", "Al", "As", "Al", "As", "In", "As", "In", "As", "Al", "As", "Al", "As", "Al", "As", "In", "As", "Al", "As", "Al", "As", "Al", "As", "In", "As", "Al", "As", "Al", "As", "Al", "As", "Al", "As", "Al", "As", "Al", "As"], "positions_A": [[0.004, 11.277, 1.017], [0.015, 1.417, 3.011], [1.998, 2.852, 3.05], [1.998, 4.222, 1.018], [0.002, 0.136, 5.09], [0.015, 1.418, 7.168], [1.998, 2.854, 7.13], [1.997, 4.234, 5.09], [7.991, 5.622, 1.018], [0.006, 7.036, 3.02], [1.998, 8.446, 2.994], [1.999, 9.871, 1.018], [0.057, 5.727, 5.09], [0.005, 7.035, 7.161], [1.998, 8.443, 7.187], [1.998, 9.88, 5.091], [3.993, 11.277, 1.017], [3.981, 1.417, 3.012], [5.994, 2.795, 2.995], [5.993, 4.223, 1.019], [3.995, 0.136, 5.09], [3.981, 1.418, 7.168], [5.994, 2.796, 7.188], [5.993, 4.231, 5.091], [3.995, 5.622, 1.018], [3.99, 7.036, 3.02], [5.994, 8.443, 2.997], [5.994, 9.875, 1.018], [3.938, 5.727, 5.09], [3.991, 7.035, 7.16], [5.994, 8.444, 7.184], [5.994, 9.885, 5.09], [0.004, 11.277, 9.162], [0.015, 1.417, 11.156], [1.998, 2.852, 11.195], [1.998, 4.222, 9.163], [0.002, 0.136, 13.234], [0.015, 1.418, 15.313], [1.998, 2.854, 15.274], [1.997, 4.234, 13.234], [7.991, 5.622, 9.163], [0.006, 7.036, 11.165], [1.998, 8.446, 11.139], [1.999, 9.871, 9.162], [0.057, 5.727, 13.234], [0.005, 7.035, 15.305], [1.998, 8.443, 15.332], [1.998, 9.88, 13.236], [3.993, 11.277, 9.162], [3.981, 1.417, 11.156], [5.994, 2.795, 11.139], [5.993, 4.223, 9.164], [3.995, 0.136, 13.234], [3.981, 1.418, 15.313], [5.994, 2.796, 15.332], [5.993, 4.231, 13.235], [3.995, 5.622, 9.163], [3.99, 7.036, 11.164], [5.994, 8.443, 11.141], [5.994, 9.875, 9.163], [3.938, 5.727, 13.234], [3.991, 7.035, 15.305], [5.994, 8.444, 15.328], [5.994, 9.885, 13.235], [7.967, 0.003, 17.267], [0.001, 1.309, 19.49], [2.023, 2.878, 19.402], [1.998, 4.308, 17.221], [7.971, 11.286, 21.506], [7.984, 1.508, 23.414], [2.019, 2.863, 23.506], [2.008, 4.334, 21.556], [7.98, 5.69, 17.279], [7.9, 6.961, 19.389], [2.01, 8.478, 19.412], [2.091, 9.852, 17.214], [7.979, 5.695, 21.499], [7.991, 7.093, 23.523], [2.011, 8.466, 23.508], [1.998, 9.936, 21.574], [4.019, 11.29, 17.276], [3.996, 1.219, 19.385], [5.97, 2.878, 19.404], [5.994, 4.287, 17.213], [4.016, 11.29, 21.499], [4.01, 1.417, 23.521], [5.976, 2.861, 23.508], [5.983, 4.313, 21.568], [4.008, 5.687, 17.275], [4.089, 6.939, 19.393], [5.981, 8.455, 19.407], [5.898, 9.76, 17.318], [4.007, 5.696, 21.494], [3.996, 7.07, 23.509], [5.981, 8.47, 23.511], [5.992, 9.844, 21.469], [7.967, 0.003, 25.534], [0.001, 1.309, 27.756], [2.023, 2.878, 27.669], [1.998, 4.308, 25.488], [7.971, 11.286, 29.772], [7.984, 1.508, 31.681], [2.019, 2.863, 31.773], [2.008, 4.334, 29.823], [7.98, 5.69, 25.546], [7.9, 6.961, 27.656], [2.01, 8.478, 27.678], [2.091, 9.852, 25.481], [7.979, 5.695, 29.766], [7.991, 7.093, 31.79], [2.011, 8.466, 31.774], [1.998, 9.936, 29.84], [4.019, 11.29, 25.543], [3.996, 1.219, 27.652], [5.97, 2.878, 27.67], [5.994, 4.287, 25.479], [4.016, 11.29, 29.765], [4.01, 1.417, 31.788], [5.976, 2.861, 31.775], [5.983, 4.313, 29.834], [4.008, 5.687, 25.542], [4.089, 6.939, 27.66], [5.981, 8.455, 27.673], [5.898, 9.76, 25.585], [4.007, 5.696, 29.761], [3.996, 7.07, 31.776], [5.981, 8.47, 31.778], [5.992, 9.844, 29.736]]}, "superlattice_after_relaxing": {"cell_A": [[7.992, 0.0, 0.0], [0.0, 11.302, 0.0], [0.0, 0.0, 32.822]], "symbols": ["Mg", "S", "Mg", "S", "Mg", "S", "Mg", "S", "Mg", "S", "Mg", "S", "Mg", "S", "Mg", "Se", "Mg", "S", "Mg", "S", "Mg", "S", "Mg", "Se", "Mg", "S", "Mg", "S", "Mg", "S", "Mg", "Se", "Mg", "S", "Mg", "S", "Mg", "S", "Mg", "S", "Mg", "S", "Mg", "S", "Mg", "S", "Mg", "Se", "Mg", "S", "Mg", "S", "Mg", "S", "Mg", "Se", "Mg", "S", "Mg", "S", "Mg", "S", "Mg", "Se", "In", "As", "In", "As", "Al", "As", "Al", "As", "Al", "As", "In", "As", "Al", "As", "Al", "As", "Al", "As", "In", "As", "Al", "As", "Al", "As", "Al", "As", "Al", "As", "Al", "As", "Al", "As", "In", "As", "In", "As", "Al", "As", "Al", "As", "Al", "As", "In", "As", "Al", "As", "Al", "As", "Al", "As", "In", "As", "Al", "As", "Al", "As", "Al", "As", "Al", "As", "Al", "As", "Al", "As"], "positions_A": [[0.005, 11.234, 1.005], [0.016, 1.293, 3.036], [1.999, 2.711, 3.019], [1.999, 4.103, 0.972], [-0.002, -0.035, 5.079], [0.014, 1.281, 7.131], [2.0, 2.711, 7.094], [1.999, 4.09, 5.054], [7.998, 5.56, 0.958], [0.009, 6.885, 3.014], [1.999, 8.285, 2.932], [1.998, 9.785, 0.982], [0.056, 5.568, 5.078], [0.008, 6.891, 7.139], [1.999, 8.301, 7.144], [1.999, 9.723, 5.033], [3.99, 11.241, 0.973], [3.981, 1.287, 3.022], [5.993, 2.649, 2.94], [5.992, 4.121, 0.967], [3.998, -0.031, 5.079], [3.983, 1.275, 7.144], [5.993, 2.656, 7.144], [5.993, 4.083, 5.038], [3.989, 5.56, 0.966], [3.987, 6.886, 3.019], [5.993, 8.272, 2.918], [5.993, 9.788, 0.952], [3.94, 5.567, 5.078], [3.988, 6.893, 7.134], [5.993, 8.292, 7.14], [5.993, 9.718, 5.023], [0.006, 11.147, 9.119], [0.014, 1.276, 11.106], [2.0, 2.703, 11.13], [2.0, 4.085, 9.116], [0.002, -0.022, 13.178], [0.018, 1.379, 15.179], [2.01, 2.793, 15.243], [2.006, 4.091, 13.153], [7.995, 5.483, 9.144], [0.009, 6.887, 11.154], [1.997, 8.298, 11.059], [1.998, 9.74, 9.104], [0.056, 5.549, 13.221], [0.002, 6.916, 15.31], [2.008, 8.316, 15.256], [1.999, 9.732, 13.15], [3.989, 11.151, 9.148], [3.982, 1.265, 11.162], [5.991, 2.643, 11.061], [5.993, 4.089, 9.108], [3.999, -0.031, 13.252], [4.0, 1.305, 15.357], [6.001, 2.733, 15.287], [5.987, 4.088, 13.14], [3.994, 5.485, 9.135], [3.989, 6.896, 11.136], [5.997, 8.291, 11.088], [5.993, 9.737, 9.115], [3.94, 5.556, 13.192], [3.992, 6.888, 15.285], [5.981, 8.322, 15.308], [5.998, 9.729, 13.189], [7.978, 0.003, 17.371], [-0.001, 1.466, 19.497], [2.027, 3.042, 19.433], [1.996, 4.417, 17.232], [7.97, 11.438, 21.525], [7.982, 1.653, 23.447], [2.017, 3.009, 23.551], [2.005, 4.479, 21.6], [7.979, 5.752, 17.347], [7.9, 7.115, 19.402], [2.015, 8.632, 19.454], [2.112, 9.912, 17.204], [7.979, 5.844, 21.516], [7.99, 7.24, 23.544], [2.009, 8.616, 23.556], [1.997, 10.087, 21.617], [4.008, 11.351, 17.34], [3.995, 1.369, 19.395], [5.963, 3.043, 19.44], [5.997, 4.386, 17.223], [4.014, 11.44, 21.515], [4.008, 1.564, 23.539], [5.976, 3.009, 23.556], [5.982, 4.462, 21.615], [4.009, 5.744, 17.333], [4.088, 7.081, 19.407], [5.975, 8.608, 19.464], [5.875, 9.834, 17.356], [4.005, 5.843, 21.517], [3.995, 7.218, 23.538], [5.98, 8.619, 23.557], [5.991, 9.994, 21.52], [7.967, 0.154, 25.579], [0.001, 1.467, 27.804], [2.025, 3.04, 27.74], [1.997, 4.45, 25.537], [7.969, 11.447, 29.822], [7.983, 1.533, 31.822], [1.996, 2.907, 31.785], [2.0, 4.488, 29.914], [7.98, 5.834, 25.565], [7.899, 7.104, 27.67], [2.012, 8.618, 27.747], [2.09, 9.993, 25.538], [7.978, 5.863, 29.787], [7.991, 7.215, 31.811], [1.997, 8.584, 31.811], [1.998, 10.094, 29.905], [4.014, 11.437, 25.559], [3.994, 1.375, 27.657], [5.967, 3.037, 27.746], [5.994, 4.429, 25.533], [4.016, 11.449, 29.763], [4.004, 1.534, 31.772], [5.995, 2.913, 31.803], [5.99, 4.465, 29.93], [4.006, 5.831, 25.57], [4.089, 7.068, 27.696], [5.977, 8.594, 27.713], [5.896, 9.908, 25.629], [4.007, 5.86, 29.82], [3.996, 7.222, 31.83], [5.994, 8.584, 31.771], [5.991, 9.999, 29.764]]}, "run_times": ["r²SCAN+rVV10 relaxation of a strained layer in VASP, 2 runs (32 atoms): 1,141 to 4,300 s each on 16 vCPUs (AMD EPYC, Intel Xeon).", "r²SCAN and HSE06 levels of a strained layer in VASP, 2 runs (32 atoms): 578 to 1,272 s each on 16 vCPUs (AMD EPYC, Intel Xeon).", "r²SCAN levels of a strained layer, without and with spin–orbit coupling, in VASP, 2 runs (32 atoms): 355 to 473 s each on 16 vCPUs (Intel Xeon).", "r²SCAN relaxation of the superlattice in VASP (128 atoms): 3,392 s on 60 vCPUs (Intel Xeon)."]}